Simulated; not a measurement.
{"formula": "AgCd2GaS4", "space_group": "Pmn2_1", "property": "refractive index and optical absorption", "method": {"name": "r²SCAN by independent particles, moved to HSE06's gap, without excitons, local fields, phonons or spin–orbit coupling", "program": "dft", "known_error": "In our tests on 54 crystals with direct gaps over 1.2 eV, it missed the refractive index measured below the gap by 3% on average, while Abbe numbers were about a quarter too high, and absorption near the edge was often only half the measured."}, "notes": ["The onsets share the error of HSE06's gap. In our tests on 80 compounds of Cu or Ag, HSE06 missed the measured gap by 0.35 eV on average, and was usually too narrow.", "The remaining notes are on the crystal's structure and ground state.", "r²SCAN puts Cu's and Ag's filled d levels too high, so such a compound's gap is typically 0.6 to 1.1 eV too narrow, and can close."], "structure": {"cell": {"a": 8.179, "b": 6.925, "c": 6.632}, "sites": [["Ag", "2a", 0, 0.1595, 0], ["Cd", "4b", 0.2471, 0.324, 0.496], ["Ga", "2a", 0, 0.8227, 0.4998], ["S", "2a", 0, 0.1338, 0.6144], ["S", "2a", 0, 0.8198, 0.1556], ["S", "4b", 0.2325, 0.675, 0.6125]], "relaxed_in": "r²SCAN", "starting_structure": "a measured one from the Crystallography Open Database"}, "values": {"refractive_index_at_long_wavelengths": 2.33, "electronic_permittivity": 5.44, "refractive_index_at_589_nm": 2.51, "refractive_index_at_589_nm_by_polarisation": {"along a": 2.51, "along b": 2.51, "along c": 2.52}, "birefringence_at_long_wavelengths": 0.025, "birefringence_at_589_nm": 0.014, "abbe_number": null, "onset_of_direct_absorption_at_1_per_μm_eV": 2.31, "onset_above_band_gap_eV": 0.09, "onset_of_direct_absorption_at_10_per_μm_eV": 3.73, "direct_absorption_at_589_nm_per_μm": 0, "efficiency_of_an_ideal_solar_cell_0.5_μm_thick_by_direct_absorption_percent": 15.9}, "ground_state": {"method": "r²SCAN", "program": "dft", "energy_above_hull_meV_per_atom": 0, "magnetic_order": "none"}, "notes_on_the_results": {"notes": ["Every transition is moved up by 0.63 eV, which makes the least direct gap 2.22 eV, as in HSE06. That is also its band gap.", "The transition across r²SCAN's least direct gap, at Γ, is allowed: its Kane energy 2|p|²/m is 2.2 eV, as a mean over polarisations (0.00 along a, 6.7 along b and 0.00 along c). Another strong transition lies only 0.11 eV higher, and isn't counted.", "Some polarisation reaches 1 per μm at 2.24 eV, and at 2.36 eV all of them do, a spread of 0.11 eV. By axis, it is first reached at 2.34 eV along a, 2.24 eV along b and 2.36 eV along c.", "Up to 9 eV, the mean ε₂, smoothed, has a peak of 7.8 at 7.5 eV.", "The mean index rises by 0.1467 from 656 to 486 nm, for an Abbe number of 10.3, which doesn't count, since the crystal absorbs at or near those wavelengths.", "Sunlight (AM1.5G) offers 10.2 mA/cm² above the band gap of 2.22 eV, of which a film 500 nm thick on a mirror, with no reflection at its front, absorbs 9.0. With only the radiative loss of a perfect absorber with that gap, a film's efficiency would be 15.9%."]}, "run_times": {"this_property": ["HSE06 single point (16 atoms, 36 k-points): 88 s on 16 vCPUs (AMD EPYC).", "r²SCAN single point with independent-particle optics, 2 runs (16 atoms, 48 k-points): 23 s (1 k-point for the optics, 28 empty bands) and 6.8 min (70 empty bands) on 4 vCPUs (AMD EPYC).", "Together these used 52 vCPU-minutes."]}}